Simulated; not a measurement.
{"formula": "MgV2O6", "space_group": "C2/m", "property": "core-level binding energy in X-ray photoemission", "of": {"line": "O 1s"}, "method": {"name": "HSE06 without the valence electrons' spin–orbit coupling, with a core electron taken out of one atom in a supercell of 54 atoms, and the valence electrons relaxed (ΔSCF)", "program": "dft", "known_error": "In our tests without moments, this calculation in HSE06 missed 25 measured lines of B to Ti by 0.45 eV on average, mostly on the low side."}, "notes": ["The hole leaves the supercell charged. The DFT code adds 0.53 eV for its periodic images, with the electrons' permittivity of 3.9 to 5.5 that it gives in r²SCAN.", "Counted from the valence band's top, an energy tells as much of that top as of the atom's charge, and a spectrum that is counted from the Fermi level would lie higher.", "The sites of O are numbered as the structure lists them, and a value without a site is the mean over its atoms.", "The energies are the calculation's own, with no measured line to set their scale. In the supercell, the DFT code's search for a lower state of the electrons was off. Satellites, vibrations and surfaces are left out.", "The remaining notes are on the crystal's structure and ground state.", "A real form can lie above another if it is made at high pressure or temperature. DFT can also misrank two forms, as r²SCAN puts rutile above anatase, and hcp Co above bcc.", "In our tests on thirteen oxides of pentavalent V, the gap in r²SCAN was from 13% narrower than the measured one to 30% wider, and more often wider."], "caution": "The crystal's structure or ground state is in some doubt; see the notes after the results.", "structure": {"cell": {"a": 9.327, "b": 3.439, "c": 6.784, "beta": 111.58}, "sites": [["Mg", "2a", 0, 0, 0], ["V", "4i", 0.1952, 0, 0.6596], ["O", "4i", 0.0416, 0, 0.7267], ["O", "4i", 0.3085, 0, 0.4364], ["O", "4i", 0.3488, 0, 0.8853]], "relaxed_in": "r²SCAN", "starting_structure": "a measured one from the Crystallography Open Database"}, "values": {"binding_energy_from_the_valence_band_top_eV": 526.45, "binding_energy_from_the_valence_band_top_by_site_eV": {"O1": 526.27, "O2": 526.5, "O3": 526.58}, "counted_from": "the valence band's top"}, "ground_state": {"method": "r²SCAN", "program": "dft", "energy_above_hull_meV_per_atom": 13, "magnetic_order": "none"}, "notes_on_the_results": {"notes": ["The same calculation in plain r²SCAN gives a mean of 527.80 eV. Part of that difference is the core's own, and alike in all of the element's crystals.", "The energies include +0.06 eV, by which a finer search of the k-points moves their zero in the ground state's own functional.", "The remaining notes are on the crystal's structure and ground state.", "The crystal lies 13 meV per atom above another structure of this formula, one built by analogy with a form of NiV₂O₆, in space group C2/c."]}, "run_times": {"this_property": ["HSE06 single point (9 atoms, 60 k-points): 8 s on 16 vCPUs (AMD EPYC).", "r²SCAN DFPT permittivity and Born charges with their ground state (9 atoms, 240 k-points, 240-point k-mesh for the density and further k-points of its own for the field's response): 9 s on 16 vCPUs (AMD EPYC).", "pydefect, image-charge correction: 2 s on 4 vCPUs (AMD EPYC).", "HSE06 ΔSCF core-level binding energy from a ground state and a spin-polarised core-hole run, 3 runs (54 atoms, 9 k-points): 11 to 13 min each on 16 vCPUs (AMD EPYC), summing to 36 min.", "r²SCAN single point (9 atoms, 54 k-points): 6 s on 4 vCPUs (AMD EPYC).", "r²SCAN ΔSCF core-level binding energy from a ground state and a spin-polarised core-hole run, 3 runs (54 atoms, 9 k-points): 47 to 58 s each on 16 vCPUs (AMD EPYC), summing to 2.5 min.", "Together these used 10 vCPU-hours."]}}